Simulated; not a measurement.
{"formula": "FeP4", "space_group": "C222_1", "property": "second-order optical susceptibility", "method": {"name": "r²SCAN perturbation theory to third order, for the electrons at low frequency with the ions held", "program": "The DFT code, with our own scripts for the figures over directions", "known_error": "In our tests on CdTe, ZnGeP₂, GaAs and ZnO, whose gaps in r²SCAN are under 1.5 eV, the largest entries were 1.2, 1.2, 1.35 and 3.2 times those measured with infrared light (ZnO's by Zu et al., arXiv:2304.14532), and a smaller entry was far rougher."}, "notes": ["The response has local fields but no excitons, and keeps r²SCAN's own gap, which is about 1.2 eV on its k-mesh, though a mesh can miss the band edges.", "d is half of χ⁽²⁾, in Voigt's notation with x, y and z along a, b and c. Symmetry, and Kleinman's at low frequency, gives the entries that aren't listed, and all change sign in the inverted crystal.", "A powder's d is Kurtz and Perry's root mean square over orientations, which ignores phase matching. The largest d is a size, without its sign.", "The remaining notes are on the crystal's structure and ground state.", "A real form can lie above another if it is made at high pressure or temperature. DFT can also misrank two forms, as r²SCAN puts rutile above anatase, and hcp Co above bcc.", "r²SCAN puts the magnetic metals Cr, Fe and Co too low in energy beside many of their compounds, so one that has been made can seem unstable, most of all where that element is among its competing phases.", "The gap in r²SCAN is typically 20 to 30% too narrow, by our tests."], "caution": "The crystal's structure or ground state is in some doubt; see the notes after the results.", "values": {"powder_d_pm_per_V": 41.2, "largest_d_with_pump_and_harmonic_polarised_alike_pm_per_V": 56.3, "light_polarised_for_that_d": "at θ = 55° from z and φ = 45° from x", "d_pm_per_V": {"d14": -48.7}, "refractive_indices_for_light_polarised": {"along a": 4.234, "along b": 4.029, "along c": 4.193}, "miller_ratio_pm_per_V": 0.01}, "structure": {"cell": {"a": 4.989, "b": 10.205, "c": 5.53}, "sites": [["Fe", "4b", 0, 0.1736, 0.25], ["P", "8c", 0.1802, 0.1823, 0.6339], ["P", "8c", 0.2116, 0.4812, 0.6976]], "relaxed_in": "r²SCAN", "starting_structure": "a measured one from the Crystallography Open Database"}, "ground_state": {"method": "r²SCAN", "program": "dft", "energy_above_hull_meV_per_atom": 27, "magnetic_order": "none"}, "notes_on_the_results": {"notes": ["Miller's ratio is the powder's d over the cube of the mean linear susceptibility. The run bounds its own numerical error at 0.05 pm/V in an entry of d.", "The remaining notes are on the crystal's structure and ground state.", "The crystal lies 27 meV per atom above another structure of this formula, a measured one (COD 1539808) in space group C2/c."]}, "run_times": {"this_property": ["r²SCAN DFPT Raman tensors and χ⁽²⁾ with their ground state (10 atoms, 100 k-points, 294-point k-mesh for the density and further k-points of its own for the field's response): 84 s on 16 vCPUs (AMD EPYC)."]}}